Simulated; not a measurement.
{"formula": "MnCO3", "space_group": "R-3c", "property": "band gap", "method": {"name": "HSE06, without phonons or spin–orbit coupling", "program": "dft", "known_error": "We have no test on such salts of divalent manganese, and in our tests on ten ionic halides without moments, to which it gave 4 to 6 eV, HSE06 was 1.1 to 2.6 eV narrower than the measured band gap."}, "notes": ["Excitations within a partly filled d shell can absorb light far below this gap.", "Coordinates of k are in the reciprocal axes of the conventional cell.", "The remaining notes are on the crystal's structure and ground state.", "r²SCAN+U can choose the wrong magnetic order, or give one to a crystal that really has none."], "structure": {"cell": {"a": 4.788, "c": 15.629}, "sites": [["Mn", "6b", 0, 0, 0], ["C", "6a", 0, 0, 0.25], ["O", "18e", 0.2686, 0, 0.25]], "relaxed_in": "r²SCAN+U (U = 1.7 eV on Mn)", "starting_structure": "a measured one from the Crystallography Open Database"}, "values": {"band_gap_eV": 5.43, "gap_type": "indirect", "valence_top_at": "zone-boundary point k = (0.5, 0, 0.5)", "conduction_bottom_at": "zone-boundary point k = (0, 0, 1.5)", "least_direct_gap_eV": 5.6, "least_direct_gap_at": "zone-boundary point k = (0, 0, 1.5)", "sizes_of_the_largest_moments_within_atomic_spheres_μB": {"Mn": 4.32}}, "measured": ["Measured: ordered moment 5 μB (calcite, for Mn)."], "ground_state": {"method": "r²SCAN+U", "program": "dft", "energy_above_hull_meV_per_atom": 0, "band_gap_eV": 4.32, "magnetic_order": "antiferromagnetic"}, "run_times": {"this_property": ["HSE06 single point with band energies (10 atoms, 4×4×4 k-mesh, bands at 2 k-points, spin-polarised): 38 s on 16 vCPUs (Intel Xeon)."]}}